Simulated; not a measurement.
{"formula": "Sc3GeS2", "space_group": "Immm", "property": "phonon spectrum", "method": {"name": "harmonic phonons by finite displacements in r²SCAN", "program": "The DFT code for the forces and phonopy 4.13 for the interpolation, with our own scripts for the force constants and sums", "known_error": "In our tests on crystals that r²SCAN makes metals without moments, the entropy at 298 K was typically 2% from the measured one and at worst 13% too low (13 crystals), the highest optical frequency at Γ, without any longitudinal shift, typically 4% and at worst 14% (14), and the zone's boundary wasn't tested."}, "notes": ["The force constants are from frozen waves at 12 distinct wavevectors, on a superlattice that is at least 10 Å across.", "The electrons are smeared by 0.15 eV, which weakens any anomaly that comes from the Fermi surface.", "The sums over the modes are given whether or not the crystal survives to each temperature, and leave out anharmonicity, thermal expansion and the electrons' part.", "The k-points can move a metal's low modes far: in our tests a denser mesh raised one by half in one metal, and made a large imaginary one real in another.", "An instability that the Fermi surface causes between the calculated wavevectors could be missed, as could a weak one to a uniform strain.", "The Debye temperature is that of a Debye spectrum with the same mean frequency, and can lie far from the usual one, which rests on the sound waves.", "The dispersion's lines are in the reciprocal axes of the conventional cell, and run from Γ up to the wave that doubles the primitive cell. A point with * is interpolated, which is least sure for the lowest branches, and can make a real mode imaginary.", "Wavevectors q are in the reciprocal axes of the conventional cell."], "structure": {"cell": {"a": 3.76, "b": 5.318, "c": 11.309}, "sites": [["Sc", "2a", 0, 0, 0], ["Sc", "4i", 0, 0, 0.3337], ["Ge", "2d", 0.5, 0, 0.5], ["S", "4j", 0.5, 0, 0.1669]], "relaxed_in": "r²SCAN", "starting_structure": "a calculated one, made by putting other elements into a structure from the Materials Project or the Crystallography Open Database and relaxing it with the learned potential PET-OMat"}, "values": {"has_imaginary_modes": false, "highest_frequency_cm-1": 296, "optical_frequencies_at_gamma_cm-1": [136, 159, 163, 192, 194, 222, 227, 254, 260, 272, 282, 284, 290, 290, 293], "frequencies_at_zone_boundary_cm-1": {"q = (0, 0, 1)": [86, 106, 108, 124, 137, 151, 159, 160, 196, 237, 253, 264, 275, 276, 279, 285, 287, 291], "q = (0, 1/2, 1/2)": [104, 110, 128, 136, 171, 182, 191, 204, 224, 228, 249, 261, 265, 267, 269, 275, 290, 292], "q = (1/2, 0, 1/2)": [109, 126, 137, 139, 146, 166, 189, 192, 227, 241, 251, 267, 275, 275, 279, 280, 283, 286], "q = (1/2, 1/2, 0)": [136, 148, 163, 168, 195, 196, 201, 202, 236, 237, 244, 260, 268, 276, 276, 278, 286, 291]}, "dispersion_cm-1": {"(ζ, 0, 0)": {"ζ = 0": [0, 0, 0, 136, 159, 163, 192, 194, 222, 227, 254, 260, 272, 282, 284, 290, 290, 293], "ζ = 1/4*": [75, 99, 123, 135, 155, 158, 159, 205, 209, 242, 244, 273, 276, 278, 280, 281, 284, 286], "ζ = 1/2": [109, 130, 138, 139, 146, 169, 177, 192, 235, 237, 250, 275, 276, 276, 276, 278, 280, 287], "ζ = 3/4*": [95, 103, 108, 120, 154, 164, 164, 203, 206, 244, 247, 269, 269, 275, 278, 279, 286, 288], "ζ = 1": [86, 106, 108, 124, 137, 151, 159, 160, 196, 237, 253, 264, 275, 276, 279, 285, 287, 291]}, "(0, ζ, 0)": {"ζ = 0": [0, 0, 0, 136, 159, 163, 192, 194, 222, 227, 254, 260, 272, 282, 284, 290, 290, 293], "ζ = 1/4*": [52, 53, 109, 158, 164, 167, 192, 195, 218, 231, 253, 262, 264, 276, 279, 281, 291, 292], "ζ = 1/2": [94, 95, 144, 149, 164, 180, 198, 210, 212, 237, 246, 253, 255, 263, 275, 277, 290, 294], "ζ = 3/4*": [112, 112, 129, 132, 133, 161, 167, 184, 206, 238, 250, 261, 267, 274, 274, 276, 288, 296], "ζ = 1": [86, 106, 108, 124, 137, 151, 159, 160, 196, 237, 253, 264, 275, 276, 279, 285, 287, 291]}, "(0, 0, ζ)": {"ζ = 0": [0, 0, 0, 136, 159, 163, 192, 194, 222, 227, 254, 260, 272, 282, 284, 290, 290, 293], "ζ = 1/4*": [27, 35, 48, 133, 158, 159, 178, 190, 228, 230, 258, 258, 272, 282, 282, 288, 290, 293], "ζ = 1/2": [51, 67, 91, 126, 148, 159, 160, 178, 229, 231, 257, 267, 273, 276, 281, 283, 289, 294], "ζ = 3/4*": [73, 94, 115, 119, 140, 152, 159, 162, 210, 235, 255, 269, 273, 274, 280, 283, 287, 293], "ζ = 1": [86, 106, 108, 124, 137, 151, 159, 160, 196, 237, 253, 264, 275, 276, 279, 285, 287, 291]}}, "density_of_states": {"bin_width_cm-1": 20, "percent_of_modes": [0, 0, 0, 1, 2, 4, 8, 9, 9, 7, 6, 5, 11, 23, 14]}, "mean_frequency_cm-1": 214, "mean_frequency_by_element_cm-1": {"Sc": 198, "Ge": 189, "S": 251}, "debye_temperature_of_the_mean_frequency_K": 411, "widest_gap_cm-1": 0, "zero_point_energy_meV_per_atom": 39.8, "vibrational_free_energy_meV_per_atom": {"50 K": 40, "100 K": 38, "200 K": 25, "298 K": 2, "600 K": -110, "1000 K": -317}, "vibrational_entropy_J_per_K_mol_atoms": {"50 K": 1.2, "100 K": 6.4, "200 K": 18.0, "298 K": 26.6, "600 K": 43.2, "1000 K": 55.8}, "isochoric_heat_capacity_J_per_K_mol_atoms": {"50 K": 3.5, "100 K": 12.2, "200 K": 20.3, "298 K": 22.7, "600 K": 24.4, "1000 K": 24.7}, "isochoric_specific_heat_at_298_K_J_per_g_K": 0.501, "mean_on_site_force_constant_N_per_m": {"Sc": 113, "Ge": 172, "S": 123}, "rms_displacement_along_one_axis_at_298_K_Å": {"Sc": 0.08, "Ge": 0.07, "S": 0.074}, "rms_displacement_along_one_axis_at_0_K_Å": {"Sc": 0.046, "Ge": 0.038, "S": 0.048}, "rms_displacement_by_axis_at_298_K_Å": {"Sc": {"a": 0.08, "b": 0.079, "c": 0.08}, "Ge": {"a": 0.072, "b": 0.068, "c": 0.07}, "S": {"a": 0.075, "b": 0.074, "c": 0.074}}}, "ground_state": {"method": "r²SCAN", "program": "dft", "energy_above_hull_meV_per_atom": 0, "magnetic_order": "none"}, "notes_on_the_results": {"notes": ["The zone's boundary is listed only where a wave doubles the cell. The softest mode there has 50% of its kinetic energy on Ge and 42% on Sc, and moves the atoms mostly along b.", "The spectrum has no gap wider than 6 cm⁻¹."]}, "run_times": {"this_property": ["r²SCAN single point, 12 runs: from 20 s (6 atoms, 1,024 k-points) to 5.2 min (12 atoms, 512 k-points) on 4 vCPUs, summing to 30 min.", "r²SCAN single point, 11 runs: from 15 s (6 atoms, 1,024 k-points) to 2.2 min (24 atoms, 256 k-points) on 16 vCPUs, summing to 11 min.", "r²SCAN single point, 4 runs: from 4 s (12 atoms, 512 k-points) to 5 s (24 atoms, 256 k-points) on one H100 GPU, summing to 18 s.", "r²SCAN single point, 38 runs: from 26 s (12 atoms, 512 k-points) to 4.0 min (24 atoms, 256 k-points) on 16 vCPUs, summing to 70 min.", "phonopy, phonon spectrum and thermal properties from given force constants (6 atoms): 1 s on 4 vCPUs (AMD EPYC).", "phonopy, phonon density of states from given force constants (6 atoms): 2 s on 4 vCPUs (AMD EPYC).", "phonopy, phonon dispersion from given force constants (6 atoms): 1 s on 4 vCPUs (AMD EPYC).", "Together these used 24 vCPU-hours and 18 s of an H100."]}}